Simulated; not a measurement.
{"formula": "MnNbS4", "space_group": "C2/m", "property": "optical response and colour of a metal", "method": {"name": "r²SCAN+rVV10", "program": "dft", "known_error": "In our tests on 21 metals, its reflectance near 633 nm missed the measured one by 4 percentage points in the median, but by 19 to 28 in copper, TiN and AuAl₂, and in an earlier test by 38 in VN."}, "notes": ["The spectrum is that of independent particles, without local fields or spin–orbit coupling. The free electrons' damping isn't calculated, but taken as 0.1 eV. The transitions between bands are smeared by 0.1 eV, and their lifetimes, which would smooth peaks and dips, are left out.", "A reflectance is a flat surface's at normal incidence, and the colour is that of its mirror reflection in daylight. They and ε are means over polarisations. The film is free-standing and has that mean ε, and the sunlight is AM1.5G. The sphere is far smaller than the wavelength, and a value for a range is a mean over photon energy.", "These are the figures of the magnetic order that is given, and can change much with that order. The plasma energy and colour can be far off if the moments are false. Local fields would change ε most for light polarised perpendicular to its layers.", "The lowest plasmon is taken as the first energy at which ε₁ rises through zero with an ε₂ under 2, or under 5 if that zero is sharp. The strongest peak of energy loss can lie far higher.", "The remaining notes are on the crystal's structure and ground state.", "Without a U, r²SCAN+rVV10 can turn an insulating sulfide or selenide with moments into a metal, as r²SCAN did GaV₄S₈ in our tests, though most such metals had no gap in HSE06 either.", "r²SCAN+rVV10 can give a metal moments that are too large, or that the real one lacks, and can choose the wrong order."], "values": {"unscreened_plasma_energy_of_free_electrons_eV": 2.49, "least_unscreened_plasma_energy_over_polarisations_eV": 1.08, "polarisation_of_plasmon_and_onset": "in the direction in which the crystal conducts best", "lowest_plasmon_eV": 7.25, "interband_onset_eV": null, "reflectance_percent": {"450 nm": 34, "550 nm": 39, "633 nm": 40, "650 nm": 40}, "permittivity_at_633_nm": {"ε1": 7.7, "ε2": 13}, "interband_ε2": {"0.5 eV": 15, "0.75 eV": 13, "1 eV": 7.8, "1.25 eV": 6.6, "1.5 eV": 7.8, "2 eV": 13, "3 eV": 6.7, "5 eV": 7.8}, "colour_CIELAB": {"L*": 69, "a*": -1, "b*": 6, "C*": 6}, "sunlight_absorbed_by_an_opaque_piece_percent": 62, "daylight_through_a_10_nm_film_percent": 37, "width_of_hyperbolic_range_eV": 0.34, "absorption_of_a_small_sphere_in_water_um2_per_um3": {"400 to 700 nm": 16, "700 to 1350 nm": 6.4}, "mean_interband_ε2_from_800_to_2500_nm": 9.8}, "structure": {"cell": {"a": 12.9, "b": 3.441, "c": 5.93, "beta": 117.79}, "sites": [["Mn", "2a", 0, 0, 0], ["Nb", "2d", 0, 0.5, 0.5], ["S", "4i", 0.1246, 0, 0.4469], ["S", "4i", 0.3782, 0, 0.041]], "relaxed_in": "r²SCAN+rVV10", "starting_structure": "a calculated one from the Alexandria database"}, "ground_state": {"method": "r²SCAN+rVV10", "program": "dft", "energy_above_hull_meV_per_atom": 74, "magnetic_order": "ferromagnetic"}, "notes_on_the_results": {"notes": ["The free electrons' plasma energy is 2.49 eV (3.3 along b, 2.6 along c and 1.1 perpendicular to the bc plane). The plasmon is given for light polarised in the direction in which the crystal conducts best. That polarisation's ε₁ first rises through zero at 1.03 eV, but with an ε₂ of 5.6 that is too damped to count as a plasmon. The lowest zero that is sharp, or has little loss, is the plasmon at 7.25 eV.", "Up to 8 eV, the mean ε₂ of the transitions between bands has local peaks of 13 at 2.0 eV and 8.7 at 5.6 eV. For light polarised in the direction in which the crystal conducts best, the ε₂ of the transitions between bands is already over 1 at 0.3 eV, the lowest energy that is looked at, so no onset is given. A clear window, in which it stays under 1 just above the plasmon, is looked for only where the plasmon lies under 5 eV.", "At 633 nm, by axis, ε is 6.6 + 14i along b, 7.2 + 8.6i at 9° from a and 9.4 + 16i nearly perpendicular to the ab plane. Depending on the polarisation, the reflectance runs from 32 to 46%, a contrast of 14 points.", "Between 0.5 and 5 eV, a small sphere of it in water absorbs with its most prominent peak at 3.16 eV, where its cross-section for each volume is 26 μm² per μm³ and ε is 0.81 + 6.4i for the polarisation that absorbs most. By 5 eV that cross-section has risen further, to 40. The sphere's plasmon needs ε₁ near −3.5 and a small ε₂.", "From 0.42 eV to 0.76 eV the crystal is hyperbolic: ε₁ is negative for one polarisation and positive for another, and in both larger in size than ε₂. The loss matters least at 0.65 eV, where ε is −19 + 12i along b and 9.5 + 6.0i at 43° from a. Its lower end is set by the positive ε₁, and just beyond it ε is 5.3 + 5.4i nearly perpendicular to the bc plane. Its upper end is set by the negative ε₁, and just beyond it ε is −9.0 + 9.5i along b."]}, "run_times": {"this_property": ["r²SCAN+rVV10 single point with independent-particle optics (6 atoms, 784 k-points, 392-point k-mesh for the optics, 74 bands, k·p interpolation between the k-points, spin-polarised): 25 s on 16 vCPUs (AMD EPYC)."]}}